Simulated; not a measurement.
{"formula": "TiSeS", "space_group": "P2_1/m", "property": "orbital make-up of the electronic states", "method": {"name": "r²SCAN+rVV10, with Löwdin's projections of the states", "program": "our DFT code", "known_error": "In our tests on 61 crystals, our DFT code and VASP agreed within 0.05 eV on a centre and 1 point on a share nine times in ten, but another choice of orbitals often changes a share by 10 to 60% of itself, and typically moves a centre by 0.1 eV, or by 0.3 for an early metal's d and 0.7 for a metal's p."}, "notes": ["Our DFT code projects the states on free atoms' orbitals, made orthogonal by Löwdin's method, and our own script averages over energy, so counts and shares are approximate.", "A shell's centre is the mean energy of the middle 80% of its filled states, over all its element's atoms, and its marks are the means around their 10% and 90% points. Its count includes its share of the bonds, so a formally empty shell has one too.", "Energies are from the Fermi level, and states are counted down to −17 eV. A shell may have gaps between its marks, so its centre is a mean and needn't be a level. Weight in a distant band can pull a mark far out, and the centre too.", "Densities of states are of both spins, and are converged to about 5%, except beside narrow peaks and in dips. Those at the Fermi level are averaged over about 0.1 eV, so beside a steep edge they take in its tail.", "The rest of the states lies in shells that aren't named, such as most elements' outer s, or in no orbital, as between the atoms. Most metals' empty p shells aren't projected on, so their neighbours' counts and shares take in part of that weight.", "These states are calculated without spin–orbit coupling, which would split Se 4p."], "values": {"filled_shells": {"Ti 3d": {"electrons_per_atom": 2.6, "centre_eV": -3.23, "lower_mark_eV": null, "upper_mark_eV": -1.5}, "Se 4p": {"electrons_per_atom": 4.5, "centre_eV": -2.83, "lower_mark_eV": -4.8, "upper_mark_eV": -1.2}, "S 3p": {"electrons_per_atom": 4.5, "centre_eV": -3.37, "lower_mark_eV": -4.9, "upper_mark_eV": -1.5}}, "states_at_the_fermi_level_per_eV_per_atom": 0.08, "mean_states_per_eV_per_atom_in_ranges_from_the_fermi_level": {"−1.5 to 0 eV": 0.33, "−0.3 to 0 eV": 0.071, "0 to 0.3 eV": 0.25, "0 to 1.5 eV": 0.77}, "shares_at_the_fermi_level_percent": {"Ti 3d": 65, "Se 4p": 18, "S 3p": 13, "the rest": 4}, "states_at_the_fermi_level_per_eV_per_atom_of_its_element": {"Ti 3d": 0.16, "Se 4p": 0.043, "S 3p": 0.031}}, "structure": {"cell": {"a": 6.021, "b": 3.475, "c": 5.972, "beta": 90.84}, "sites": [["Ti", "2e", 0.243, 0.25, 0.0041], ["Se", "2e", 0.5865, 0.25, 0.2573], ["S", "2e", 0.9126, 0.25, 0.7672]], "relaxed_in": "r²SCAN+rVV10", "starting_structure": "a calculated one from the Open Quantum Materials Database"}, "ground_state": {"method": "r²SCAN+rVV10", "program": "our DFT code", "energy_above_hull_meV_per_atom": 1, "magnetic_order": "none"}, "notes_on_the_results": {"notes": ["Part of Ti 3d lies far down, among the s bands, which pull its lower mark down to −7.8 eV, so that isn't given as a value.", "Within 1.5 eV of the Fermi level the density of states, per eV and atom and averaged over about 0.1 eV, is highest (2.39) at the upper end of that range. Within 1.5 eV of the Fermi level it is lowest (0.052) at −0.10 eV."]}, "run_times": {"this_property": ["Our DFT code, r²SCAN+rVV10 single point with density of states (6 atoms, 360 k-points, 2,299-point k-mesh for the density of states): 24 s on 16 vCPUs (Intel Xeon)."]}}